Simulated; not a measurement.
{"formula": "Ti2Nb6Mo", "space_group": "P-1", "property": "Bader charges", "method": {"name": "r²SCAN, with Bader's analysis of the density", "program": "our DFT code", "known_error": "In our tests on over 100 crystals, our DFT code's and VASP's mean charges of an element differed by 0.01 e in the median, and by about 0.3 e at most, in perchlorates, where our DFT code's match a calculation with all the electrons."}, "notes": ["Sites are numbered by element in the order of the structure's list, and are given only where an element's atoms differ by 0.05 e or more.", "A Bader charge is not an oxidation state: in a salt it's usually smaller, and in an alloy it also counts how the atoms share the space.", "Our own script averages the atoms' charges, and gives any maximum of the density on a bond between two like atoms of a non-metal or metalloid to those atoms.", "Electrons between the atoms, as in an electride, count as an atom's unless the density has a maximum there."], "structure": {"cell": {"a": 2.828, "b": 7.027, "c": 8.149, "alpha": 101.11, "beta": 91.05, "gamma": 97.4}, "sites": [["Ti", "2i", 0.13, 0.3313, 0.5551], ["Nb", "2i", 0.2196, 0.6695, 0.112], ["Nb", "2i", 0.3596, 0.9995, 0.6666], ["Nb", "2i", 0.4246, 0.3262, 0.2199], ["Mo", "1a", 0, 0, 0]], "relaxed_in": "r²SCAN", "starting_structure": "a calculated one from the Alexandria database"}, "values": {"mean_charges_e": {"Ti": 0.78, "Nb": -0.17, "Mo": -0.55}, "charges_of_unlike_sites_e": {"Nb1": -0.03, "Nb2": -0.23, "Nb3": -0.24}, "mean_basin_volumes_Å3": {"Ti": 12.9, "Nb": 18.8, "Mo": 18.9}}, "ground_state": {"method": "r²SCAN", "program": "our DFT code", "energy_above_hull_meV_per_atom": 37, "magnetic_order": "none"}, "run_times": {"this_property": ["Our DFT code, r²SCAN single point with Bader charges (9 atoms, 612 k-points): 26 s on 16 vCPUs (AMD EPYC)."]}}